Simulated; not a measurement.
{"film": "amorphous In–Ga–Zn oxide (In:Ga:Zn = 1:4:1)", "defect": "one H in an oxygen vacancy", "series": "Single H atoms in oxygen vacancies in amorphous In–Ga–Zn oxide (In:Ga:Zn = 1:4:1), from site to site", "method": "Plane-wave PAW DFT in our DFT code, at the one k-point (¼, ¼, ¼) and at the film's own fixed lattice. r²SCAN found the structures, with the middle of a smooth cutoff at 330 eV in the searches and then at 540 eV. HSE06, DD-PBE0 and HISS are single points at those structures, at 510 eV. DD-PBE0 has 1/ε∞ = 0.294 of exact exchange, by the film's calculated ε∞, and HISS is a double range-separated hybrid. An even number of electrons was relaxed without spin, and then tested for a lower magnetic state in r²SCAN, but in the hybrids only at saddles with a narrow gap. \"HSE06, relaxed\" is no single point, but has each structure converged again in HSE06. At each charge DFT relaxed starting structures about the site, and for a full shell that stayed there a learned potential proposed more. The lowest form at the site was taken, which needn't be the lowest in the cell. Where hops were searched, it then settled, step by step, into any lower minimum that it reaches with its electrons kept, either over less than 0.2 eV or, if that minimum is no hop away, by a way no higher than its lowest hop. Values are for the settled form unless they say otherwise. Only forms with the H on metal were searched, and a hydroxyl beside trapped electrons may lie lower. Further electrons count as the defect's if a metal within 4.2 Å of the H has a good share of them, so their trap may be a new bond beside it. Some starts at −1 moved metals or an O by 1 to 3 Å to make room for one, and how fast such a form arises is unknown. The learned potential followed up only the first round of those starts, and only where that gave a new or lower form. A formation energy has the Fermi level at the conduction edge, counts O from ½O₂ and H from ½H₂ at rest, and has Kumagai and Oba's correction for a charge's images. A level (q/q′) is the Fermi level at which those charges tie. Levels are counted from the same method's conduction edge in the perfect cell, with its atoms at rest, so a negative one is in the gap and a positive one in the band. That edge is at Γ, from a 2×2×2 mesh. Electrons that spread over more than a quarter of the atoms are the band's, and give no value. Atoms' shares and charges, lengths and harmonic wavenumbers are r²SCAN's. A free energy adds the ideal gas and three modes for each atom that comes or goes, and no other change in the film's vibrations or edges. To see whether the glass itself had relaxed, each full shell's form was undone, with any missing O put back in the best of up to 25 holes. A form one hop away wasn't, and may include such a gain. It's the end of one of the lowest few hops, and others may end lower. In, Ga and Zn count as bonded to O within 2.65, 2.35 and 2.5 Å, and to H within 2.45, 2.2 and 2.25. A bond to O is broken or made if it passes that by 0.15 Å on both sides. Coordinates are in Å from the O, the vacant site, the H or the middle of two H.", "film's_making": "The film is modelled by 8 cubic, periodic and stoichiometric cells of 174 atoms, with no surface and no hydrogen of their own. A learned potential cooled each from a melt, at 10 K/ps from 1,900 to 700 K, at no pressure. r²SCAN relaxed the cells to zero pressure, though a cube keeps a shear stress of about 1 GPa, and aged them: it put a vacancy (neutral, and +2) or a proton at each O, or a hydride beside each metal atom, relaxed, undid that and relaxed again, and kept any form that was over 0.04 eV lower with no O–O or metal–metal bond. A wider search can still find lower ones. A sputtered or ALD film isn't made so, and its structure may differ.", "known_errors": "At 34 sites r²SCAN's search was repeated with twice the effort and another seed. Of their 60 forms, 49 kept their energy within 0.05 eV. Seven came out lower, by up to 0.4 eV (about 30% of r²SCAN's gap), and four higher, by up to 0.75. Forms in five compositions were relaxed again in cells eight times as large, in r²SCAN at the lower cutoff and with no new search. Some bare vacancies then gave their electrons to the band, and fell by 0.4 to 1.5 eV (30% of r²SCAN's gap or more), so the small cell can hold forms that a film wouldn't. They were all three neutral ones whose filled level lay within 0.3 eV of the conduction edge, three of 13 from there to 0.7, and seven of nine at +1 within 0.6, but none of 13 deeper forms. With electrons kept at the defect, 39 levels moved by 0.05 eV (root mean square; 4% of that gap), and 81 formation energies by 0.06, but 20 others, in which more than five atoms move over 0.5 Å, by 0.18 (15%). At the same structures, 16 r²SCAN levels differed in VASP by 0.04 eV, and 40 formation energies by 0.07 (root mean squares; 3 and 5% of the gap). From each method's conduction edge, 29 levels lay on average 0.57 eV higher in r²SCAN than in the RPA with G₀W₀'s edge, and 0.40 higher in HSE06 (19 and 14% of G₀W₀'s gap). DD-PBE0's and HISS's differed from the RPA's by 2 and 5% of it (root mean squares), though their gaps are 17% wider. Those tests were made before starts that rearrange the film were added at −1. With about twice the starts, that form's energy then stayed within 0.05 eV at 11 of 16 sites, fell at two, by up to 0.7 eV (about half of r²SCAN's gap), and rose at three, by up to 0.5. In cells eight times as large, 20 forms with two electrons trapped beside one H were relaxed again too. Five of the nine whose filled level lay over r²SCAN's conduction edge or within 0.3 eV of it gave them to the band, but none of 11 deeper ones. With their electrons kept, their levels moved by 0.05 eV (root mean square; 3% of r²SCAN's gap). ", "lab_check": "We found no measured thermodynamic level or formation energy of this defect in an amorphous film, so those and their trends with composition are unchecked. In crystalline ZnO, r²SCAN makes H on an O site a shallow donor, as is observed. Five of hydrogen's harmonic wavenumbers in crystalline ZnO and In₂O₃ were 5.3% from measured ones in r²SCAN (root mean square, with the stretches' anharmonicity taken out), which just misses our bar of 5%. This defect's two were 8% low and 5% high. HSE06's gap of amorphous InGaZnO₄ is 21% under measured ones, and DD-PBE0's and HISS's are 8 to 9% over.", "cell": {"atoms": "In12 Ga48 Zn12 O102", "side_Å": 12.87, "film's_density_g/cm³": 5.53}, "site": "cell 4, site 108 (Ga2Zn), an O that was chosen at random, apart from its cell's others, but its defect then led to a lower form of the cell, in which it needn't be a typical one", "that_O_in_the_perfect_film": {"its_metals_(and_how_many_O_each_has)": "Ga at 1.81 Å (4 O), Ga at 1.87 Å (5 O), Zn at 2.03 Å (5 O)", "Bader_charge_e": -1.31, "electron's_potential_energy_over_the_mean_at_O_eV": 0.39, "atoms_within_3.5_Å_xyz": "O 0.00 0.00 0.00; Ga -1.14 -1.29 -0.58; Ga 0.23 0.93 1.61; Zn -0.39 1.28 -1.52; O 2.00 0.26 1.68; O -1.85 -0.09 -1.89; O -1.41 1.88 1.51; O 0.22 -2.48 1.31; Ga 1.75 -1.58 1.60; O 0.82 2.76 -0.42; O -0.17 -2.53 -1.55; O 1.27 1.21 -2.74; O -2.70 -1.96 0.14; O -0.09 0.14 3.38"}, "cell's_gap_eV": {"r²SCAN": 1.65, "HSE06": 2.76, "DD-PBE0": 3.89, "HISS": 3.68, "HSE06, relaxed": 2.83}, "calculated_static_permittivity_in_the_correction": 11.9, "charges": [{"charge": "+1", "starting_structures": "28", "hydrogen_is": "H on metal", "hydrogen": [{"nearest_O_Å": 2.522, "its_metals": "Ga at 1.58 Å (3 O), Ga at 2.11 Å (4 O)", "Bader_charge_e": -0.43}], "from_the_chosen_site_Å": 0.3, "film's_change": {"furthest_move": "O by 0.96 Å", "move_over_0.5_Å": "3 O, 1 Zn and 1 Ga", "bonds_broken": "1 Ga–O and 1 Zn–O", "bonds_made": "1 Ga–O and 2 Zn–O"}, "atoms_within_3.5_Å_xyz": "H 0.00 0.00 0.00; Ga -0.90 -1.13 -0.65; Ga 0.39 1.04 1.80; O 2.03 0.32 1.46; O -1.15 1.91 1.33; O 0.36 -2.28 1.22; O -1.65 -0.03 -2.06; Zn -0.43 1.37 -2.47; Ga 1.98 -1.55 1.42; O 0.05 -2.34 -1.69; O -2.47 -1.82 0.02; O -2.25 -0.50 2.54", "H's_wavenumbers_cm⁻¹": [1798, 781, 602], "formation_energy_eV": {"r²SCAN": 3.46, "HSE06": 3.54, "DD-PBE0": 4.06, "HISS": 4.19, "HSE06, relaxed": 3.57}, "of_which_the_images'_correction_in_r²SCAN_eV": 0.13, "to_add_for_a_free_energy_eV": {"note": "Those two gases can't be in equilibrium together. In H₂, water sets a far lower potential for O, which wasn't calculated."}}, {"charge": "0", "starting_structures": "11, of which 4 gave electrons to the conduction band", "hydrogen_is": "H on metal", "hydrogen": [{"nearest_O_Å": 2.526, "its_metals": "Ga at 1.70 Å (4 O), Zn at 1.81 Å (3 O)", "Bader_charge_e": -0.46}], "trapped_electrons": {"of_the_highest_filled_level": "Ga with 4 O has 35% (and gains 0.52 e)"}, "from_the_chosen_site_Å": 1.21, "film's_change": {"furthest_move": "O by 1.03 Å", "move_over_0.5_Å": "4 O, 1 Zn and 1 Ga", "bonds_broken": "1 Ga–O and 2 Zn–O", "bonds_made": "1 Ga–O"}, "trapped_electrons'_Kohn–Sham_level_eV": {"r²SCAN": -0.09, "HSE06": -0.56, "DD-PBE0": -1.54, "HISS": -1.08, "HSE06, relaxed": -0.71}, "formation_energy_eV": {"r²SCAN": 4.88, "HSE06": 4.76, "DD-PBE0": 4.81, "HISS": 5.0, "HSE06, relaxed": 4.76}}, {"charge": "−1", "starting_structures": "60, of which 29 gave electrons to the conduction band and 2 trapped their charge elsewhere in the film", "hydrogen_is": "H on metal", "hydrogen": [{"nearest_O_Å": 2.453, "its_metals": "Zn at 1.70 Å (3 O), Ga at 1.80 Å (3 O)", "Bader_charge_e": -0.48}], "trapped_electrons": {"of_the_highest_filled_level": "Ga with 3 O has 24% (and gains 0.72 e), Ga with 3 O has 17% (and gains 0.60 e)", "closest_of_those_metals": "Ga–Ga at 2.47 Å, against 3.40 in the perfect film"}, "from_the_chosen_site_Å": 1.51, "film's_change": {"furthest_move": "O by 1.12 Å", "move_over_0.5_Å": "4 O, 1 Zn and 2 Ga", "bonds_broken": "3 Ga–O and 2 Zn–O", "bonds_made": "1 Ga–O"}, "atoms_within_3.5_Å_xyz": "H 0.00 0.00 0.00; Zn -0.88 -0.17 -1.45; Ga -0.50 -0.98 1.42; O 0.91 2.27 -0.14; O -1.98 0.26 1.70; O 1.36 -1.35 1.79; Ga 2.22 1.20 -0.95; O 0.78 -0.16 -2.58; O -1.85 1.55 -1.41; Ga -1.55 -2.70 -0.02; O -2.27 -1.51 -1.55; O 2.87 -0.55 -1.13; Ga -0.87 2.97 -0.51; O 0.01 1.34 3.09", "H's_wavenumbers_cm⁻¹": [1352, 1106, 707], "trapped_electrons'_Kohn–Sham_level_eV": {"r²SCAN": -0.83, "HSE06": -1.53, "DD-PBE0": -2.55, "HISS": -2.17, "HSE06, relaxed": -1.57}, "formation_energy_eV": {"r²SCAN": 4.72, "HSE06": 4.22, "DD-PBE0": 3.75, "HISS": 3.91, "HSE06, relaxed": 4.18}, "of_which_the_images'_correction_in_r²SCAN_eV": 0.1, "to_add_for_a_free_energy_eV": {"note": "Those two gases can't be in equilibrium together. In H₂, water sets a far lower potential for O, which wasn't calculated."}}], "level_(+1/−1)_from_the_conduction_edge_eV": {"r²SCAN": 0.63, "HSE06": 0.34, "DD-PBE0": -0.15, "HISS": -0.14, "HSE06, relaxed": 0.3}, "stable_charge_at_the_conduction_edge,_before_any_hop": {"r²SCAN": "+1", "HSE06": "+1", "DD-PBE0": "−1", "HISS": "−1", "HSE06, relaxed": "+1"}, "those_methods_agree_on_it": false, "formation_energy_of_this_site's_vacancy_with_no_H,_before_any_settling_elsewhere,_by_charge_eV": {"+2": {"r²SCAN": 3.91, "HSE06": 4.2, "DD-PBE0": 5.23, "HISS": 5.3, "HSE06, relaxed": 4.26}, "0": {"r²SCAN": 3.75, "HSE06": 3.45, "DD-PBE0": 3.47, "HISS": 3.57, "HSE06, relaxed": 3.45}}, "energy_of_filling_it_from_H₂,_for_each_H,_with_electrons_at_the_conduction_edge_eV": {"from charge 0 to +1": {"r²SCAN": -0.28, "HSE06": 0.1, "DD-PBE0": 0.59, "HISS": 0.61, "HSE06, relaxed": 0.12}, "from charge +2 to +1": {"r²SCAN": -0.44, "HSE06": -0.66, "DD-PBE0": -1.17, "HISS": -1.12, "HSE06, relaxed": -0.69}}, "repeats": [{"method": "r²SCAN in VASP 6.6.1, with its usual PAW potentials (In_d, Ga_d, Zn, O and H), at 600 eV and at the same k-point and structures. Where a filled level lies within 0.5 eV of the conduction edge, the lower of a singlet and a triplet is taken. A charged cell's PBEsol start warns of BRMIX, as it begins from neutral atoms. The gases, the alignment, the gap and the edge are VASP's own, the last two from a run at Γ alone.", "cell's_gap_eV": 1.61, "formation_energy_by_charge_eV": {"+1": 3.52, "−1": 4.86}, "level_(+1/−1)_from_the_conduction_edge_eV": 0.67}], "notes": ["Adding this defect and undoing it lowered the cell by 0.48 eV in r²SCAN, so the search began again from the lower cell, in which the chosen O may have moved, and all values are counted from that.", "At charge 0, in r²SCAN and HSE06, the highest filled level lies over the conduction edge or within 0.6 eV of it, so in a larger cell the band may take its electrons."], "note_on_the_runs": "A run of rough relaxations has up to four, with the time of all and the steps of the longest.", "run_times": ["rough r²SCAN relaxations of a search, in our DFT code, 154 runs (174 atoms): 62 to 4,306 s each on 4 vCPUs (AMD EPYC, AMD EPYC 9755, Intel Xeon).", "relaxations with a learned potential, and not DFT, 6 runs (174 atoms): 4 to 10 s each on one shared H100.", "r²SCAN relaxation and single point, in our DFT code, 2 runs (174 atoms): 242 to 343 s each on 8 vCPUs (AMD EPYC, Intel Xeon).", "r²SCAN relaxation and single point, in our DFT code, 6 runs (174 atoms): 13 to 16 s each on one H100.", "single points in HSE06, DD-PBE0, HISS, with the search for lower states, in our DFT code, 4 runs (174 atoms): 46 to 83 s each on one H100.", "HSE06 relaxation and single point, in our DFT code, 4 runs (174 atoms): 24 to 46 s each on one H100.", "r²SCAN force constants by finite differences, in our DFT code, 3 runs (174 atoms): 346 to 446 s each on 8 vCPUs (AMD EPYC 9755).", "rough r²SCAN relaxations of a search, in our DFT code, 2 runs (174 atoms): 12 to 17 s each on one H100.", "the molecule O₂ in each method, in our DFT code (2 atoms): 68 s on one H200.", "the molecule H₂ in each method, in our DFT code (2 atoms): 68 s on one H200.", "rough r²SCAN relaxations of a search, in our DFT code (174 atoms): 8 s on one H200.", "single points in r²SCAN, HSE06, DD-PBE0, HISS, with the search for lower states, in our DFT code (174 atoms): 144 s on one H100.", "single points in HSE06, with the search for lower states, in our DFT code (174 atoms): 39 s on one H100.", "r²SCAN relaxation and single point, in our DFT code (174 atoms): 13 s on one H200."]}